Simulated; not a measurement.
{"property": "core-level binding energies and their shifts (XPS)", "surface": "amorphous SiO₂ with 4.1 OH per nm²", "species": "WF6 (tungsten hexafluoride), after a reaction on the surface. It is split into F5W (bonded to the surface's O) and F (bonded to the surface's Si). Within the adsorbate 1 W–F bond opened. Within the slab 1 Si–O bond opened.", "structure_from": "r²SCAN+rVV10 in our DFT code relaxed it, after a search with a learned potential. That search was for the whole adsorbate and met this product on the way, so other products may lie lower, and the barrier to it wasn't calculated. In that functional it lies at -1.62 eV from the clean slab and the free adsorbate.", "series": ["Core levels of the products of the adsorption of compounds of W on amorphous SiO₂ with 4.1 OH per nm², changing the ligands", "Core levels of the products of the adsorption of WF6 on hydroxylated amorphous oxides, changing the oxide", "Core levels of the products of the adsorption of WF6 on hydroxylated SiO₂, changing its form and face", "Core levels of the products of the adsorption of WF6 on the metals, nitrides and oxides that meet in selective deposition, changing the surface", "Core levels of the products of the adsorption of WF6 on amorphous SiO₂, changing how the surface is ended"], "slab": "The slab was cut from a glass that the learned potential PET-MAD-S 1.6 quenched from the melt, and that r²SCAN+rVV10 relaxed to zero stress. Its lower part is held, and the cut bonds there are capped with H or OH. That potential chose which silanols to condense, and annealed the top, and r²SCAN+rVV10 then chose among several forms. Here its cell has 60 O, 29 Si, 12 H, W and 6 F in all, on 1.45 nm², which makes 0.69 of the added species per nm². This is one patch of 1.5 nm² of one glass, whose sites differ from each other and from other patches'. It has strained small rings, and hollows about 5 Å deep. The clean face is metastable, as a rearranged form of a slab of 101 atoms lies about 1.6 eV lower in r²SCAN+rVV10.", "definition": "A binding energy is the energy that takes one electron out of that atom's core shell, with the other electrons relaxed and the nuclei held, as in the main line of an X-ray photoelectron spectrum (XPS). It counts from the clean face's vacuum level, with the substrate's own lines held where they are on the clean face, as spectra are aligned in practice. A measured spectrum counts from the sample's Fermi level, and so lies several eV lower, so it's the distances between the lines here, the substrate's included, that compare with one. A shift is this line less the other, so that a positive one is a higher binding energy. Its initial-state part is the change in the depth of the shell's Kohn–Sham level without a hole, and its final-state part is the rest, which is negative where the hole is better screened. Satellites, multiplets and vibrations are left out.", "method": "Plane-wave PAW DFT in VASP 6.6.1, in r²SCAN, HSE06 and PBEsol, all on that one structure, with a cutoff of 450 eV, real-space projectors, Gaussian smearing of 0.05 eV, the Γ point, and the Coulomb kernel cut off across the vacuum. The PAW files are O, Si_GW, H, W_sv_GW and F. Each energy is the difference of two self-consistent total energies, with and without the hole (ΔSCF). The hole is spherical and has no spin, and the rest of the core is frozen. The runs have no spin. The electron leaves the slab. Our own classical correction turns the thin slab, with a hole in every cell, into a thick solid with one hole. It treats the hole as a charge in a layered dielectric (after Komsa and Pasquarello, Phys. Rev. Lett. 110, 095505, 2013), whose permittivity is the slab's own answer to a field in r²SCAN. With a hole the bands' fillings are held, with few or no empty bands, so VASP's warnings of too few bands and of their order are expected. The energy is minimised until a step gains under 3 meV, or for at most 16 steps (twice, if those still gain over 30), in PBEsol from the ground state's orbitals, and then in each other functional from the last one's. That aims at the state which grows out of the ground state, though where the hole pulls an empty level down, electrons can drift into it. Charges are Bader's, from critic2, and count the hole's own. They're only a rough guide to a shift, since a hole makes its atom's basin swell, and the border between two atoms of one element moves easily. So a species' gain of Bader electrons overstates what the hole draws from the slab, most of all where its atom is bonded to the surface. A bond here is a distance within about 0.4 Å of the sum of two covalent radii.", "scale": "The calculation gives only differences, so each functional is made to match one measured line of each element, which no shift depends on: W 4f7/2 at 31.4 eV from the Fermi level in tungsten (as given by the X-Ray Data Booklet), with HSE06 made to match r²SCAN on a smaller cell of it; F 1s at 694.31 eV in HF gas (as given by Beach, 1985); Si 2p3/2 at 107.1 eV in SiH4 gas (our estimate from the 107.3 eV that Ozaki et al., 2016 give for Si 2p, which we take for the doublet's centre); O 1s at 539.9 eV in H2O gas (as given by Ozaki et al., 2016).", "known_errors": "Our lab check was on OH, water and small molecules on oxides, half of them on TiO₂. r²SCAN missed 14 measured shifts between two lines of one element in one sample by 0.30 eV on average, or 11% of their mean size (HSE06 by 0.31 eV and PBEsol by 0.29 eV), and by 1.1 at most, and had the right sign in 14 of the 14 of 0.2 eV or more. It missed 4 distances between lines of unlike elements by 0.34 eV on average, or 0.16% (HSE06 by 0.26 eV and PBEsol by 0.53 eV), and by 0.5 at most. That met our own marks. It had no case like this one, with such a species on this sort of substrate, so these values' errors may be larger. A transition metal's own line in a compound is less sure: r²SCAN missed 6 measured shifts of Ti, Cr, Fe and Co between gases by 0.45 eV on average, or 18% (HSE06 by 0.30 eV). The scale of W is set in a metallic crystal, and carries over to other materials less well. On such scales r²SCAN's binding energies of gases were off from measurements by -0.1 to +0.1 eV for Sn, -1.2 to -0.3 eV for Ti, -1.1 to -0.3 eV for Cr, +0.3 to +0.4 eV for Fe and +0.2 to +0.9 eV for Co (at most 0.3%), and no other element was tested. A distance between such a line and another element's has that error too, and shifts between like compounds should be surer. On the molecules by which we chose the PAW files, r²SCAN's shifts differed on average from those of all-electron PySCF, whose whole core relaxes, by 0.07 eV for W (1%; 4 molecules; 0.03 eV in the final-state part alone), 0.03 eV for F (3%; 8 molecules; 0.01 eV in the final-state part alone), 0.18 eV for Si (7%; 6 molecules; 0.11 eV in the final-state part alone) and 0.03 eV for O (2%; 8 molecules; 0.05 eV in the final-state part alone). In tests on a few insulators and semiconductors, a line moved by 0.03 eV on average and 0.16 at most with the holes twice as far apart, at the same coverage (21 holes, in PBEsol); by 0.03 eV on average and 0.10 at most with a thicker slab (9 holes, in PBEsol); by 0.01 eV on average and 0.08 at most with a finer k-mesh (15 holes, in PBEsol); by 0.03 eV on average and 0.13 at most with a cutoff of 600 eV and exact projectors (9 holes, in r²SCAN). Between our thin slabs of one compound, the distance of the substrate's own lines from each other varies by up to about 0.4 eV (0.7 in SrTiO₃). No shift of a surface species from a free molecule was checked against measurements, and such a one also has the error of the face's vacuum level. The lines are for this coverage, and include the field of the species in the other cells. In three PBEsol tests outside metals, a quarter of the coverage moved a line by 0.14 to 0.37 eV, or 14 to 27% of the species' change to the vacuum level. A line also depends on its structure: bonds 0.02 Å shorter moved one molecule's Hf 4f by 0.22 eV.", "substrate": {"about": "Its own lines are of a hole on one atom near the clean slab's middle, which is only 5 Å under its outermost atoms, moved by their initial-state shifts to the mean of that element's atoms there.", "binding_energy_eV": {"Si 2p3/2": {"r²SCAN": 108.86, "HSE06": 108.91, "PBEsol": 108.59}, "O 1s": {"r²SCAN": 538.2, "HSE06": 538.17, "PBEsol": 538.16}}, "standard_deviation_of_those_atoms'_levels_in_r²SCAN_eV": {"Si": 0.18, "O": 0.16}, "electronic_permittivity_in_the_slab's_middle_in_r²SCAN": 2.3, "change_of_the_vacuum_level_from_the_clean_face's_in_r²SCAN_eV": 0.28}, "lines": [{"line": "W 4f7/2", "atom": "W1", "which_is": "W in F5W, bonded to 5 F, and to O of the surface", "atoms_like_it_with_itself": 1, "bond_lengths_ang": {"F": [1.83, 1.84, 1.84, 1.85, 1.88], "surface O": [1.85]}, "height_over_the_clean_face's_outermost_heavy_atom_ang": 0.9, "rerun": "So r²SCAN and HSE06 were run again from r²SCAN's own ground state, which stops sooner, with less of that transfer, and those are the values here. Where a transfer is real, the first value may be the better one. PBEsol's correction for the images takes the new dipole too. At first r²SCAN gave 44.03 eV.", "doubt": "Its energy was slow to settle, probably as electrons drifted into a level that the hole pulls down. So every functional's value may include some or all of that transfer, and a measured line may be split, or lie higher. The functionals differ by over 1 eV, which is far more than usual.", "binding_energy_eV": {"r²SCAN": 44.2, "HSE06": 44.75, "PBEsol": 43.48}, "shifts": [{"from": "free WF6's W bonded to 6 F", "eV": {"r²SCAN": -1.67, "HSE06": -1.69, "PBEsol": -1.7}, "initial-state_part_in_r²SCAN_eV": -0.48, "final-state_part_in_r²SCAN_eV": -1.19}], "in_r²SCAN": {"bader_charge_without_and_with_the_hole_e": [3.38, 3.24], "species'_gain_of_bader_electrons_with_the_hole": 0.43, "correction_for_the_hole's_images_already_included_eV": 2.4}}, {"line": "F 1s", "atom": "F2", "which_is": "F, bonded to Si of the surface", "atoms_like_it_with_itself": 1, "bond_lengths_ang": {"surface Si": [1.59]}, "height_over_the_clean_face's_outermost_heavy_atom_ang": -2.4, "binding_energy_eV": {"r²SCAN": 692.53, "HSE06": 692.47, "PBEsol": 692.4}, "shifts": [{"from": "free WF6's F bonded to W", "eV": {"r²SCAN": -0.86, "HSE06": -0.98, "PBEsol": -0.94}, "initial-state_part_in_r²SCAN_eV": -0.84, "final-state_part_in_r²SCAN_eV": -0.02}], "in_r²SCAN": {"bader_charge_without_and_with_the_hole_e": [-0.85, -0.02], "species'_gain_of_bader_electrons_with_the_hole": 0.12, "correction_for_the_hole's_images_already_included_eV": 2.15}}, {"line": "F 1s", "atom": "F3", "which_is": "F in F5W, bonded to W", "atoms_like_it_with_itself": 5, "bond_lengths_ang": {"W": [1.84]}, "height_over_the_clean_face's_outermost_heavy_atom_ang": 2.0, "doubt": "Its energy was slow to settle, probably as electrons drifted into a level that the hole pulls down. So every functional's value may include some or all of that transfer, and a measured line may be split, or lie higher. ", "binding_energy_eV": {"r²SCAN": 692.14, "HSE06": 692.21, "PBEsol": 692.05}, "shifts": [{"from": "free WF6's F bonded to W", "eV": {"r²SCAN": -1.26, "HSE06": -1.24, "PBEsol": -1.29}, "initial-state_part_in_r²SCAN_eV": -0.42, "final-state_part_in_r²SCAN_eV": -0.84}], "in_r²SCAN": {"bader_charge_without_and_with_the_hole_e": [-0.58, 0.07], "species'_gain_of_bader_electrons_with_the_hole": 0.2, "range_of_the_like_atoms'_initial-state_shifts_from_this_one_eV": [-0.18, 0.28], "correction_for_the_hole's_images_already_included_eV": 2.49}}, {"line": "Si 2p3/2", "atom": "Si4", "which_is": "surface Si bonded to 3 O, and to F of the species", "atoms_like_it_with_itself": 1, "bond_lengths_ang": {"O": [1.6, 1.61, 1.61], "species F": [1.59]}, "height_over_the_clean_face's_outermost_heavy_atom_ang": -3.6, "binding_energy_eV": {"r²SCAN": 109.21, "HSE06": 109.27, "PBEsol": 108.93}, "shifts": [{"from": "the substrate's own line", "eV": {"r²SCAN": 0.35, "HSE06": 0.36, "PBEsol": 0.34}, "initial-state_part_in_r²SCAN_eV": 0.12, "final-state_part_in_r²SCAN_eV": 0.23}], "in_r²SCAN": {"bader_charge_without_and_with_the_hole_e": [3.24, 3.54], "correction_for_the_hole's_images_already_included_eV": 2.11}}, {"line": "O 1s", "atom": "O5", "which_is": "surface O bonded to Si, and to W of the species", "atoms_like_it_with_itself": 1, "bond_lengths_ang": {"Si": [1.65], "species W": [1.85]}, "height_over_the_clean_face's_outermost_heavy_atom_ang": -0.5, "binding_energy_eV": {"r²SCAN": 538.7, "HSE06": 538.77, "PBEsol": 538.66}, "shifts": [{"from": "the substrate's own line", "eV": {"r²SCAN": 0.5, "HSE06": 0.61, "PBEsol": 0.5}, "initial-state_part_in_r²SCAN_eV": 1.13, "final-state_part_in_r²SCAN_eV": -0.63}], "in_r²SCAN": {"bader_charge_without_and_with_the_hole_e": [-1.28, -0.78], "correction_for_the_hole's_images_already_included_eV": 2.37}}], "agreement_of_the_functionals": {"shifts_whose_sign_they_agree_on": 5, "shifts_whose_sign_they_disagree_on": 0, "their_mean_span": "0.07 eV, or 7% of the shifts' mean size"}, "clean_face's_top_atoms'_binding_energies_in_r²SCAN_eV": ["O bonded to H and Si, 0.0 Å deep: 537.80", "O bonded to H and Si, 0.4 Å deep: 538.92", "Si bonded to 4 O, 1.7 Å deep: 108.88", "O bonded to 2 Si, 2.8 Å deep: 538.15"], "structure": {"about": "In Å, with z along the outward normal. The atoms with lines are numbered, and the rest of the species and the slab's nearest atoms follow.", "cell_ang": [[12.048, 0.0, 0.0], [-0.184, 12.041, 0.0], [0.0, 0.0, 23.0]], "atoms": ["W1 0.00 0.00 0.00", "F2 -0.07 -0.95 -3.22", "F3 -1.43 0.35 1.11", "Si4 0.97 -1.07 -4.41", "O5 -0.70 1.05 -1.35", "F 0.81 -0.87 1.41", "F 0.84 1.56 0.64", "F -0.82 -1.53 -0.58", "F 1.51 -0.37 -1.00", "O 1.66 0.36 -4.62", "O 0.13 -1.49 -5.72", "O 2.05 -2.21 -4.04", "Si -0.87 2.54 -2.05", "H 0.58 3.17 -0.47", "H -2.58 -0.74 -2.55", "O 0.14 3.53 -1.25", "O -2.38 2.99 -1.88", "O -0.44 2.44 -3.58", "O -2.32 -0.77 -4.98", "Si -1.44 -1.82 -5.86", "O 3.75 -1.86 -2.13", "Si 3.15 0.95 -4.88", "Si 2.71 -2.94 -2.73", "O -0.96 -4.11 -2.31", "O 1.50 -3.38 -1.75", "O -3.44 -0.81 -2.12", "H -3.51 -2.80 -1.88", "O 4.13 0.29 -3.77", "O -1.72 -3.30 -5.31"]}, "run_times": ["the ground state of a slab in VASP, in PBEsol and then r²SCAN and then HSE06, with its answer to a field (108 atoms): 933 s on 16 vCPUs (Intel Xeon).", "a core hole of a slab in VASP, in PBEsol and then r²SCAN and then HSE06, 5 runs (108 atoms): 602 to 1,023 s each on 16 vCPUs (AMD EPYC, Intel Xeon).", "a core hole of a slab in VASP, in r²SCAN and then HSE06 (108 atoms): 697 s on 16 vCPUs (AMD EPYC)."]}